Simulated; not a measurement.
{"formula": "Ni5P4", "space_group": "P6_3mc", "property": "plasma frequency and Fermi velocity", "method": {"name": "r²SCAN", "program": "The DFT code and BoltzTraP2 26.3.1", "known_error": "In our tests on 28 metals, its plasma frequencies missed the measured ones by 13% in the median and were mostly too high, most of all in the magnets Fe and FeSn, at 1.7 and 2.6 times the measured."}, "notes": ["BoltzTraP2 interpolated the bands from 1911 irreducible k-points. The sums over the Fermi surface are at 300 K, without spin–orbit coupling. The plasma frequency is Drude's, unscreened. All electrons are taken to have one mean free path λ, which isn't calculated. Correlations that make electrons heavier are left out."], "values": {"plasma_frequency_eV": 2.47, "rms_fermi_velocity_1e5_m_per_s": 3.14, "resistivity_times_mean_free_path_1e-16_ohm_m2": 26.5, "lowest_plasma_frequency_eV": 2.22, "highest_plasma_frequency_eV": 2.9, "resistivity_times_mean_free_path_along_best_axis_1e-16_ohm_m2": 19.8, "resistivity_times_mean_free_path_along_worst_axis_1e-16_ohm_m2": 31.8}, "structure": {"cell": {"a": 6.737, "c": 10.914}, "sites": [["Ni", "2a", 0, 0, 0], ["Ni", "6c", 0.2068, 0.7932, 0.0394], ["Ni", "6c", 0.46, 0.54, 0.6805], ["Ni", "6c", 0.4628, 0.5372, 0.3903], ["P", "2a", 0, 0, 0.3011], ["P", "2b", "1/3", "2/3", 0.86], ["P", "6c", 0.1792, 0.8208, 0.2435], ["P", "6c", 0.1813, 0.8187, 0.5324]], "relaxed_in": "r²SCAN", "starting_structure": "a measured one from the Crystallography Open Database"}, "ground_state": {"method": "r²SCAN", "program": "dft", "energy_above_hull_meV_per_atom": 0, "magnetic_order": "none"}, "notes_on_the_results": {"notes": ["The plasma frequency is 2.22 eV in the ab plane and 2.90 along c, with a root mean square of 2.47. On their own k-mesh, these sums have 0.28 states per eV and atom at the Fermi level.", "The resistivity times λ is 31.8 × 10⁻¹⁶ Ω m² in the ab plane and 19.8 along c, with a harmonic mean of 26.5."]}, "run_times": {"this_property": ["r²SCAN single point with band energies, 16 runs (36 atoms, 144 k-points): from 41 s (bands at 24 k-points) to 3.6 min (bands at 383 k-points) on 16 vCPUs (AMD EPYC), summing to 43 min.", "BoltzTraP2, band interpolation and Boltzmann transport, 6 runs (36 atoms, 11 bands): from 3 s (24 irreducible k-points) to 42 s (1,911 irreducible k-points) on 4 vCPUs (AMD EPYC), summing to 64 s.", "Together these used 12 vCPU-hours."]}}